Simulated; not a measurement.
{"formula": "BaZn2(PO4)2", "space_group": "P2_1/c", "property": "dielectric response", "method": {"name": "r²SCAN perturbation theory, at 0 K", "program": "dft", "known_error": "In our tests against measurements, in r²SCAN, electronic permittivities of main-group and closed-shell compounds were typically 4% too high (65 crystals), and static ones under 20 were 4% off (85, mostly measured at room temperature)."}, "notes": ["The indices and the reflectance, at normal incidence, hold well below the gap and above the vibrations, and the polarisability is by Clausius and Mossotti's relation. A single permittivity is a mean over directions, and the single index and the reflectance follow from the mean electronic permittivity. The principal indices are listed lowest first, and the birefringence is their spread.", "Tensors have x along a and y in the plane of a and b, and a Born tensor is that of the atom at its site's listed position, with a row for each direction of the field. An element's sites are numbered in the structure's order.", "The listed frequencies are harmonic, at Γ and transverse, with each degenerate set given once. Stability away from Γ wasn't calculated.", "The remaining notes are on the crystal's structure and ground state.", "The gap in r²SCAN is typically 20 to 30% too narrow, by our tests."], "values": {"static_permittivity": 7.02, "electronic_permittivity": 2.64, "ionic_permittivity": 4.38, "refractive_index": 1.62, "principal_refractive_indices": [1.613, 1.628, 1.631], "birefringence": 0.018, "reflectance_below_the_gap": 0.057, "electronic_polarisability_Å3_per_formula_unit": 16.2, "static_permittivity_tensor": [[6.88, 0, 0.21], [0, 7.24, 0], [0.21, 0, 6.93]], "electronic_permittivity_tensor": [[2.64, 0, -0.02], [0, 2.66, 0], [-0.02, 0, 2.61]], "born_charges_e": [{"site": "Ba", "mean": 2.71, "tensor": [[2.83, 0.16, 0.02], [0.11, 2.75, -0.19], [0, -0.19, 2.54]]}, {"site": "Zn1", "mean": 2.13, "tensor": [[2.19, -0.18, 0], [0.09, 2.14, -0.06], [0.13, 0.05, 2.07]]}, {"site": "Zn2", "mean": 2.07, "tensor": [[1.99, 0.05, -0.16], [0, 2.16, 0.13], [0, 0.01, 2.07]]}, {"site": "P1", "mean": 3.36, "tensor": [[3.39, -0.09, 0.1], [0.16, 3.28, 0.11], [-0.04, -0.19, 3.43]]}, {"site": "P2", "mean": 3.44, "tensor": [[3.35, 0.34, 0.09], [-0.16, 3.56, -0.25], [-0.51, 0.14, 3.4]]}, {"site": "O1", "mean": -1.68, "tensor": [[-1.35, -0.22, 0.18], [-0.26, -2.27, -0.52], [0.16, -0.46, -1.44]]}, {"site": "O2", "mean": -1.77, "tensor": [[-1.7, -0.19, 0.55], [-0.13, -1.78, 0.43], [0.56, 0.38, -1.82]]}, {"site": "O3", "mean": -1.7, "tensor": [[-1.27, -0.12, -0.3], [-0.19, -1.73, 0.53], [-0.29, 0.65, -2.1]]}, {"site": "O4", "mean": -1.73, "tensor": [[-2.53, 0.07, -0.26], [0.01, -0.99, -0.01], [-0.22, 0.07, -1.65]]}, {"site": "O5", "mean": -1.62, "tensor": [[-2.56, -0.27, -0.31], [-0.22, -1.16, -0.04], [-0.14, -0.1, -1.14]]}, {"site": "O6", "mean": -1.74, "tensor": [[-1.72, 0.17, 0.68], [0.12, -1.44, 0.17], [0.85, 0.25, -2.05]]}, {"site": "O7", "mean": -1.76, "tensor": [[-1.3, 0.03, -0.19], [-0.14, -2.49, 0.47], [-0.09, 0.58, -1.48]]}, {"site": "O8", "mean": -1.72, "tensor": [[-1.32, 0.01, -0.4], [-0.08, -2.04, -0.7], [-0.41, -0.54, -1.81]]}], "infrared_active_frequencies_cm-1": [50, 62, 71, 79, 85, 89, 95, 102, 103, 105, 110, 118, 123, 130, 137, 138, 147, 147, 151, 153, 170, 180, 182, 190, 199, 213, 214, 242, 250, 272, 276, 287, 289, 311, 314, 361, 362, 374, 378, 388, 389, 432, 436, 497, 498, 502, 503, 538, 539, 555, 557, 571, 575, 588, 588, 630, 632, 640, 650, 955, 967, 970, 974, 986, 1001, 1005, 1020, 1021, 1038, 1055, 1069, 1081, 1092, 1114, 1125], "permittivity_that_each_adds": [0.22, 0.04, 0.12, 0.15, 0.06, 0.09, 0.03, 0.15, 0.02, 0.29, 0.0, 0.22, 0.07, 0.08, 0.09, 0.0, 0.43, 0.0, 0.2, 0.03, 0.14, 0.08, 0.07, 0.09, 0.01, 0.26, 0.07, 0.0, 0.19, 0.11, 0.05, 0.0, 0.1, 0.0, 0.09, 0.03, 0.01, 0.0, 0.06, 0.03, 0.01, 0.01, 0.01, 0.01, 0.02, 0.0, 0.01, 0.02, 0.01, 0.01, 0.0, 0.02, 0.01, 0.04, 0.0, 0.04, 0.0, 0.03, 0.01, 0.01, 0.0, 0.0, 0.0, 0.09, 0.13, 0.02, 0.03, 0.02, 0.01, 0.1, 0.02, 0.01, 0.0, 0.0, 0.01], "other_optical_frequencies_cm-1": [51, 55, 59, 60, 62, 73, 77, 85, 95, 96, 97, 111, 113, 119, 122, 123, 131, 132, 137, 141, 148, 152, 154, 164, 171, 172, 176, 201, 216, 220, 239, 244, 269, 278, 301, 303, 309, 311, 355, 356, 377, 377, 396, 398, 428, 433, 486, 490, 500, 506, 539, 541, 562, 563, 576, 588, 594, 595, 632, 640, 642, 649, 956, 964, 970, 976, 985, 1006, 1010, 1012, 1015, 1043, 1046, 1047, 1069, 1093, 1117, 1122], "highest_polar_longitudinal_frequency_cm-1": 1151}, "structure": {"cell": {"a": 8.594, "b": 9.773, "c": 9.141, "beta": 91.41}, "sites": [["Ba", "4e", 0.2466, 0.0843, 0.1041], ["Zn", "4e", 0.085, 0.6814, 0.0586], ["Zn", "4e", 0.4271, 0.0745, 0.7102], ["P", "4e", 0.0578, 0.0888, 0.742], ["P", "4e", 0.4528, 0.7029, 0.0734], ["O", "4e", 0.0058, 0.0513, 0.3076], ["O", "4e", 0.045, 0.6328, 0.6294], ["O", "4e", 0.0521, 0.1921, 0.6159], ["O", "4e", 0.226, 0.0799, 0.8042], ["O", "4e", 0.297, 0.6528, 0.0096], ["O", "4e", 0.4216, 0.1933, 0.5443], ["O", "4e", 0.4446, 0.6462, 0.6237], ["O", "4e", 0.4947, 0.1111, 0.2962]], "relaxed_in": "r²SCAN", "starting_structure": "a measured one from the Crystallography Open Database"}, "ground_state": {"method": "r²SCAN", "program": "dft", "energy_above_hull_meV_per_atom": 0, "magnetic_order": "none"}, "notes_on_the_results": {"notes": ["Of the 4.38 that the ions add to the mean permittivity, 0.43 comes from the vibration at 147 cm⁻¹ (kinetic energy 59% O and 32% Zn). The lowest vibration that adds 0.1 or more is at 50 cm⁻¹ (46% O, 33% Zn and 13% P), and adds 0.22. The polar vibrations' mean frequency, weighted by what each adds and taken over inverse squares, is 121 cm⁻¹.", "The lowest optical vibration's kinetic energy is 46% O, 33% Zn and 13% P, and the highest one's 60% O and 40% P.", "The structure's symmetry forbids piezoelectricity."]}, "run_times": {"this_property": ["r²SCAN DFPT Γ-point phonons, permittivity and Born charges with their ground state (52 atoms, 16 k-points, further k-points of its own for the field's response): 4.6 min on 16 vCPUs (AMD EPYC)."]}}